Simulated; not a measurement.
{"series": "Binding of L, with a charge of −2, to give Ni(II) with 2 × L, at a net charge of −2", "what_changes": "the ligand L", "about": "These values are gathered from the members' own records, and the series may have further members that aren't given here. A pair of members is compared in the methods that have both. The methods disagree on it if two put it in opposite orders, each by more than any stated margin, and it's otherwise too close to tell if one is within that margin. Signs are counted likewise. A percentage is null where the mean size is within the margin. Agreement between methods doesn't show that they're right.", "quantities": [{"quantity": "log₁₀ K of binding, with 12 outer waters", "methods_and_checks": ["Single points in def2-TZVPD and SMD water, with any CCSD(T) in a local approximation (DLPNO) and near its basis limit, on B3LYP-D4's structures and vibrations of the lowest forms that a learned potential proposed, at 25 °C. Any CCSD(T) has ωB97M-V's outer waters. All methods share their arrangements, which scatter by about 6 kJ/mol a solute, so small differences between members may be chance. Against 553 binding constants that were measured, or follow from measured constants, ωB97M-V's values with 12 outer waters were 2.5 powers of ten off on average (50% of their mean size), with a mean error of +1.8. The other methods' average misses were: PBE0-D3(BJ) 3.3, r²SCAN-D4 2.9, CCSD(T) 2.5 (on 131). Between like-charged cases that differ only in the ion or the ligand, the 2741 changes were off by 67% of their measured mean size, and 92% of the 1754 of a power of ten or more had the right sign. Within one oxidation state, the 2708 changes were off by 67% of their measured mean size, and 92% of the 1736 of a power of ten or more had the right sign. The check of ωB97M-V, whose marks were 2 powers of ten, 50% and 85%, was missed."], "members": [{"member": "catecholate, as C₆H₄O₂²⁻", "note": "[Ni(C₆H₄O₂)(H₂O)₄] + C₆H₄O₂²⁻ ⇌ [Ni(C₆H₄O₂)₂(H₂O)₂]²⁻ + 2 H₂O. Its record lists a doubt.", "ωB97M-V": 9.1, "PBE0-D3(BJ)": 8.0, "r²SCAN-D4": 7.4}, {"member": "malonate, as C₃H₂O₄²⁻", "note": "[Ni(C₃H₂O₄)(H₂O)₄] + C₃H₂O₄²⁻ ⇌ [Ni(C₃H₂O₄)₂(H₂O)₂]²⁻ + 2 H₂O.", "ωB97M-V": 2.8, "PBE0-D3(BJ)": 3.5, "r²SCAN-D4": 2.7}, {"member": "oxalate, as C₂O₄²⁻", "note": "[Ni(C₂O₄)(H₂O)₄] + C₂O₄²⁻ ⇌ [Ni(C₂O₄)₂(H₂O)₂]²⁻ + 2 H₂O.", "ωB97M-V": 4.0, "PBE0-D3(BJ)": 4.9, "r²SCAN-D4": 3.8}, {"member": "sulfate, as SO₄²⁻", "note": "[Ni(SO₄)(H₂O)₅] + SO₄²⁻ ⇌ [Ni(SO₄)₂(H₂O)₄]²⁻ + H₂O. Its record lists a doubt.", "ωB97M-V": 0.5, "PBE0-D3(BJ)": 3.4, "r²SCAN-D4": 1.7}], "agreement": {"margin": 0.5, "all methods": {"on_each_member's_sign": {"agree": 3, "disagree": 0, "too_close_to_tell": 1}, "on_each_pair's_order": {"agree": 5, "disagree": 0, "too_close_to_tell": 1}}, "PBE0-D3(BJ) against ωB97M-V": {"on_each_member's_sign": {"agree": 3, "disagree": 0, "too_close_to_tell": 1}, "on_each_pair's_order": {"agree": 5, "disagree": 0, "too_close_to_tell": 1}, "mean_difference": 0.85, "mean_absolute_difference_as_percent_of_the_mean_size": 34.1, "mean_absolute_difference_in_changes_between_members_as_percent_of_their_mean_size": 45.2}, "r²SCAN-D4 against ωB97M-V": {"on_each_member's_sign": {"agree": 3, "disagree": 0, "too_close_to_tell": 1}, "on_each_pair's_order": {"agree": 6, "disagree": 0}, "mean_difference": -0.2, "mean_absolute_difference_as_percent_of_the_mean_size": 19.5, "mean_absolute_difference_in_changes_between_members_as_percent_of_their_mean_size": 32.6}}}, {"quantity": "log₁₀ K of binding, with no outer waters", "methods_and_checks": ["Single points in def2-TZVPD and SMD water, with any CCSD(T) in a local approximation (DLPNO) and near its basis limit, on B3LYP-D4's structures and vibrations of the lowest forms that a learned potential proposed, at 25 °C. Each species' form was chosen by ωB97M-V, allowing for outer waters, and so needn't be its lowest without them, or in another method. Against 553 binding constants that were measured, or follow from measured constants, ωB97M-V's values with no outer waters were 9.3 powers of ten off on average (185% of their mean size), with a mean error of +9.3. The other methods' average misses were: PBE0-D3(BJ) 10.0, r²SCAN-D4 10.1, LC-ωPBE-D3(BJ) 10.4, CCSD(T) 9.1 (on 188). Between like-charged cases that differ only in the ion or the ligand, the 2741 changes were off by 121% of their measured mean size, and 93% of the 1754 of a power of ten or more had the right sign. Within one oxidation state, the 2708 changes were off by 120% of their measured mean size, and 93% of the 1736 of a power of ten or more had the right sign. The check of ωB97M-V, whose marks were 2 powers of ten, 50% and 85%, was missed."], "members": [{"member": "catecholate, as C₆H₄O₂²⁻", "note": "[Ni(C₆H₄O₂)(H₂O)₄] + C₆H₄O₂²⁻ ⇌ [Ni(C₆H₄O₂)₂(H₂O)₂]²⁻ + 2 H₂O. Its record lists a doubt.", "ωB97M-V": 15.9, "PBE0-D3(BJ)": 15.8, "r²SCAN-D4": 16.1, "LC-ωPBE-D3(BJ)": 16.6}, {"member": "malonate, as C₃H₂O₄²⁻", "note": "[Ni(C₃H₂O₄)(H₂O)₄] + C₃H₂O₄²⁻ ⇌ [Ni(C₃H₂O₄)₂(H₂O)₂]²⁻ + 2 H₂O.", "ωB97M-V": 9.8, "PBE0-D3(BJ)": 9.6, "r²SCAN-D4": 10.1, "LC-ωPBE-D3(BJ)": 10.1}, {"member": "oxalate, as C₂O₄²⁻", "note": "[Ni(C₂O₄)(H₂O)₄] + C₂O₄²⁻ ⇌ [Ni(C₂O₄)₂(H₂O)₂]²⁻ + 2 H₂O.", "ωB97M-V": 10.7, "PBE0-D3(BJ)": 10.1, "r²SCAN-D4": 10.8, "LC-ωPBE-D3(BJ)": 10.8}, {"member": "sulfate, as SO₄²⁻", "note": "[Ni(SO₄)(H₂O)₅] + SO₄²⁻ ⇌ [Ni(SO₄)₂(H₂O)₄]²⁻ + H₂O. Its record lists a doubt.", "ωB97M-V": 7.1, "PBE0-D3(BJ)": 7.9, "r²SCAN-D4": 8.6, "LC-ωPBE-D3(BJ)": 7.2}], "agreement": {"margin": 0.5, "all methods": {"on_each_member's_sign": {"agree": 4, "disagree": 0}, "on_each_pair's_order": {"agree": 5, "disagree": 0, "too_close_to_tell": 1}}, "PBE0-D3(BJ) against ωB97M-V": {"on_each_member's_sign": {"agree": 4, "disagree": 0}, "on_each_pair's_order": {"agree": 5, "disagree": 0, "too_close_to_tell": 1}, "mean_difference": -0.025, "mean_absolute_difference_as_percent_of_the_mean_size": 3.9, "mean_absolute_difference_in_changes_between_members_as_percent_of_their_mean_size": 15.8}, "r²SCAN-D4 against ωB97M-V": {"on_each_member's_sign": {"agree": 4, "disagree": 0}, "on_each_pair's_order": {"agree": 6, "disagree": 0}, "mean_difference": 0.525, "mean_absolute_difference_as_percent_of_the_mean_size": 4.8, "mean_absolute_difference_in_changes_between_members_as_percent_of_their_mean_size": 15.8}, "LC-ωPBE-D3(BJ) against ωB97M-V": {"on_each_member's_sign": {"agree": 4, "disagree": 0}, "on_each_pair's_order": {"agree": 6, "disagree": 0}, "mean_difference": 0.3, "mean_absolute_difference_as_percent_of_the_mean_size": 2.8, "mean_absolute_difference_in_changes_between_members_as_percent_of_their_mean_size": 7.3}}}, {"quantity": "the product's shortest bond from the centre to that ligand, in Å", "methods_and_checks": ["B3LYP-D4 in C-PCM water, with no outer waters. Each species' form was chosen by ωB97M-V, allowing for outer waters, and so needn't be its lowest without them, or in another method."], "members": [{"member": "catecholate, as C₆H₄O₂²⁻", "note": "In [Ni(C₆H₄O₂)₂(H₂O)₂]²⁻.", "B3LYP-D4": 2.021}, {"member": "malonate, as C₃H₂O₄²⁻", "note": "In [Ni(C₃H₂O₄)₂(H₂O)₂]²⁻.", "B3LYP-D4": 2.04}, {"member": "oxalate, as C₂O₄²⁻", "note": "In [Ni(C₂O₄)₂(H₂O)₂]²⁻.", "B3LYP-D4": 2.04}, {"member": "sulfate, as SO₄²⁻", "note": "In [Ni(SO₄)₂(H₂O)₄]²⁻.", "B3LYP-D4": 2.078}]}]}